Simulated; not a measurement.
{"formula": "Ti0.75Re0.25", "space_group": "P6_3/mmc", "property": "random alloy", "of": {"alloy": "Ti1-xRex", "x": 0.25}, "method": {"name": "r²SCAN on a special quasirandom cell of 60 atoms, at 0 K and without the entropy of mixing", "program": "The DFT code, and icet 4.0 for the arrangement", "known_error": "In our tests on six alloys of two metals, the mixing energy missed the measured or fitted one by 17 meV per atom on average, and by 48 in Cu–Au."}, "notes": ["Neither end member was found to have moments, and the cell was calculated without spin.", "The distances are means over each shared site's 12 nearest atoms in the structure that is given, and leave out any bond that the cell has formed since.", "The formation energy is relative to ω-Ti (lower in r²SCAN than its usual form) and hcp Re."], "caution": "Some of these results are doubtful; see the notes after them.", "structure": {"cell": {"a": 2.901, "c": 4.507}, "sites": [[{"Ti": 0.75, "Re": 0.25}, "2c", "1/3", "2/3", 0.25]], "relaxed_in": "r²SCAN", "starting_structure": "one between the relaxed Ti and Re, both begun in the structure of Ti, which is a measured one from the Crystallography Open Database"}, "values": {"mixing_energy_meV_per_atom": -198.6, "interaction_parameter_eV_per_shared_site": -1.059, "formation_energy_eV_per_atom": -0.186, "density_g_per_cm3": 8.5, "volume_Å3_per_atom": 16.1, "volume_above_vegards_law_percent": -1.2, "mean_lengths_of_the_given_structures_bonds_Å": {"Ti–Ti": 2.93, "Ti–Re": 2.85, "Re–Re": 2.9}}, "ground_state": {"method": "r²SCAN", "program": "dft", "energy_above_hull_meV_per_atom": 87}, "notes_on_the_results": {"notes": ["The cell didn't keep the structure that is given, since the atoms of one kind of site moved 0.41 Å together, its atoms lie 0.40 Å (rms) from their sites and it was strained by 11%, so its values are those of a distorted form.", "Among measured and predicted phases the hull is of Ti3Re (Immm), and lies 286 meV per atom below the end members in this structure, from which the mixing energy is taken.", "The mixing energy takes the end members on the cell's own k-points, and would be −198.6 meV per atom with them on their usual meshes. In our tests on small cells of metals, the k-points left errors of up to 4 meV per atom in the mixing energy.", "The structure is the supercell's average, in Ti's symmetry, and the atoms lie up to 0.60 Å from its sites. A learned potential took the relaxation's first steps, and DFT finished it.", "The crystal lies 87 meV per atom above another structure of this formula, one from Alexandria in space group Immm. That structure has a formation energy of −0.274 eV per atom and 16.2 Å³ per atom, and is listed with 4 atoms in its primitive cell. On its own mesh of k-points, that structure's gap is zero in r²SCAN."]}, "run_times": {"this_property": ["r²SCAN single point, 8 runs (2 atoms): from 1 s (1,764 k-points, light settings) to 35 s (3,360 k-points) on 4 vCPUs, summing to 1.7 min.", "r²SCAN single point (60 atoms, 112 k-points): 15 min on 16 vCPUs (AMD EPYC).", "r²SCAN relaxation, 4 runs (2 atoms): from 9 s (3,179 k-points, 5 steps) to 38 s (7,406 k-points, 4 steps) on 4 vCPUs, summing to 99 s.", "r²SCAN relaxation (60 atoms, 48 k-points, 3 steps): 18 min on 16 vCPUs (AMD EPYC).", "r²SCAN single point with band energies, 2 runs (2 atoms): 3 s (1,521 k-points, bands at 424 k-points) and 9 s (1,764 k-points, bands at 502 k-points) on 4 vCPUs (AMD EPYC).", "The learned potential PET-MAD, first guess at the structure, which DFT may not use (2 atoms): 13 s on 4 vCPUs (AMD EPYC).", "The learned potential PET-MAD, relaxations of the shaken end members, with the choice of their supercell (60 atoms): 31 s on 4 vCPUs (AMD EPYC).", "icet and the learned potential PET-MAD, search for a special quasirandom structure, and its relaxation to start DFT from (60 atoms): 70 s on 4 vCPUs (AMD EPYC).", "r²SCAN relaxation, unconverged (60 atoms, 48 k-points, 6 steps): 44 min on 16 vCPUs (AMD EPYC).", "Together these used 21 vCPU-hours.", "Its runs, timed or not, include those on its pure end members."]}}